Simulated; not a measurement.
{"formula": "K3FeSe3", "space_group": "P2_1/c", "property": "electric field gradients and quadrupole couplings", "method": {"name": "r²SCAN+rVV10", "program": "dft", "known_error": "In our tests on 74 crystals, none a known magnet or with a U, 83 quadrupole couplings lay typically 10% from the measured ones, but small ones can be far off, and in four salts with nearly degenerate d orbitals Fe's Mössbauer splittings were mostly 1.6 to 3 times too large."}, "notes": ["The gradients are for atoms at rest. Vzz is the tensor's principal value of largest size. A coupling is the size of eQVzz/h, for the isotope's tabulated quadrupole moment Q (Stone, IAEA, INDC(NDS)-0833, 2021). A site's number counts its element's sites in the structure's order.", "The gradients are those of the magnetic state, whose order, uneven filling of the orbitals or slight distortion can give a site a gradient or an asymmetry that the structure's symmetry forbids. Where it makes a site's atoms differ, the largest is given. An NQR line leaves out the hyperfine field of that order, which would split it.", "The remaining notes are on the crystal's structure and ground state.", "Without a U, the gap in r²SCAN+rVV10 of a compound with moments on an open d shell can be several times too narrow.", "r²SCAN+rVV10 can choose the wrong magnetic order, or give one to a crystal that really has none."], "caution": "Some of these results are doubtful; see the notes after them.", "values": {"sites": {"K1": {"Vzz_1e21_V_per_m2": -1.08, "asymmetry": 1.0, "isotope": "39K", "quadrupole_coupling_size_MHz": 1.57, "highest_NQR_line_MHz": 0.907}, "K2": {"Vzz_1e21_V_per_m2": 2.51, "asymmetry": 0.34, "Vzz_axis": "at 90° to its shortest bond (to Se)", "isotope": "39K", "quadrupole_coupling_size_MHz": 3.65, "highest_NQR_line_MHz": 1.86}, "K3": {"Vzz_1e21_V_per_m2": -1.05, "asymmetry": 0.69, "Vzz_axis": "towards a neighbouring Se", "isotope": "39K", "quadrupole_coupling_size_MHz": 1.54, "highest_NQR_line_MHz": 0.827}, "Fe": {"Vzz_1e21_V_per_m2": 3.05, "asymmetry": 0.41}, "Se1": {"Vzz_1e21_V_per_m2": 8.37, "asymmetry": 0.79}, "Se2": {"Vzz_1e21_V_per_m2": -10.5, "asymmetry": 0.13}, "Se3": {"Vzz_1e21_V_per_m2": 8.36, "asymmetry": 0.34}}}, "structure": {"cell": {"a": 7.99, "b": 12.691, "c": 10.376, "beta": 127.42}, "sites": [["K", "4e", 0.1197, 0.1282, 0.4791], ["K", "4e", 0.149, 0.0786, 0.8948], ["K", "4e", 0.3771, 0.6871, 0.5833], ["Fe", "4e", 0.4377, 0.0581, 0.346], ["Se", "4e", 0.1413, 0.1723, 0.1874], ["Se", "4e", 0.3475, 0.6157, 0.8748], ["Se", "4e", 0.3725, 0.5531, 0.2615]], "relaxed_in": "r²SCAN+rVV10", "starting_structure": "a measured one from the Crystallography Open Database"}, "ground_state": {"method": "r²SCAN+rVV10", "program": "dft", "energy_above_hull_meV_per_atom": 0, "magnetic_order": "antiferromagnetic"}, "notes_on_the_results": {"notes": ["Where the asymmetry is near 1, Vzz's sign and axis say little."]}, "run_times": {"this_property": ["r²SCAN+rVV10 single point with electric field gradients (56 atoms, 36 k-points, spin-polarised): 8.1 min on 16 vCPUs (AMD EPYC)."]}}